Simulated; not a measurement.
{"title": "Co-reactant's ligand exchange, on α-cristobalite SiO₂(101) with 4.9 single silanols per nm²: first Si₃H₈ binds at O–H and loses SiH₃ as SiH₄; and in this step NH₃ replaces the grafted group's SiH₃ with NH₂, releasing SiH₄", "sort": "co-reactant's ligand exchange", "process": "Steps of this sort occur in a co-reactant's half-cycle of atomic layer deposition. These molecules and this surface are one of many combinations that were calculated for comparison, and need not be a working process.", "equation": "O–SiH₂(SiH₃)* + NH₃ → O–SiH₂(NH₂)* + SiH₄", "notation": "A star marks what is bound to the surface. The atoms before a grafted atom count the surface's hydrogens that its ligands have taken, and it may be bonded to more. SiH₃ is silyl.", "surface": "α-cristobalite SiO₂(101) with 4.9 single silanols per nm², carrying the product of O–H* + Si₃H₈ → O–SiH₂(SiH₃)* + SiH₄. Its Si atom is bonded to one O of the face's own", "molecules": ["Si₃H₈, trisilane", "NH₃, ammonia", "SiH₄, silane"], "series": [{"series": "on several surfaces: first Si₃H₈ binds at X–H and loses SiH₃ as SiH₄; and in this step NH₃ replaces the grafted group's SiH₃ with NH₂, releasing SiH₄", "what_changes": "the surface", "here": "α-cristobalite SiO₂(101) with 4.9 single silanols per nm²"}, {"series": "on α-cristobalite SiO₂(101) with 4.9 single silanols per nm²: first SiH₂L₂ binds at O–H and loses L as HL; and in this step NH₃ replaces the grafted group's L with NH₂, releasing HL", "what_changes": "the ligand L", "here": "SiH₃"}, {"series": "on α-cristobalite SiO₂(101) with 4.9 single silanols per nm²: first Si₃H₈ binds at O–H and loses SiH₃ as SiH₄; and in this step HY replaces the grafted group's SiH₃ with Y, releasing SiH₄", "what_changes": "the molecule HY", "here": "NH₃"}], "method": {"slab": "The slab was cut from the bulk crystal, with two sheets of tetrahedra. Its lowest layers are held at the bulk's places, and their cut bonds are capped with H. Its top was annealed with the learned potential PET-MAD-S 1.6, and r²SCAN+rVV10 then chose among several forms. The cell has r²SCAN+rVV10's own lattice constants. For this record DFT relaxed all but the 40 held atoms of the slab's 118 (Si₃₄H₂₀O₆₄), in a periodic cell of 12.86 by 12.86 Å at 99° (1.63 nm²) that is 27.5 Å high. Any DFT that went into making the slab beforehand, as for its lattice constants, was done in our DFT code, another plane-wave PAW code.", "dft": "Plane-wave PAW DFT in VASP 6.6.1, with a cutoff of 500 eV, the Γ point alone, Gaussian smearing of 0.01 eV and a dipole correction. Each gas is one molecule in a box, at the same cutoff. The PAW datasets are VASP's H_GW, N_GW_new, O_GW_new and Si, whose projectors are applied in real space on slabs. Structures were converged on r²SCAN+rVV10's own forces, to 0.03 eV/Å unless a doubt says otherwise, by our optimiser, in which a learned potential only chooses the next point. Each energy is then a single point from a fresh start, with its total moment held at a whole number. Where a closed shell on a slab had orbitals that polarise easily, or a narrow gap, a start with opposed moments was tried too, and a triplet if that won, if the gap was narrow or, in r²SCAN+rVV10, if one atom had filled and empty levels close together. A molecule with a small gap was tried at other total moments. Other methods began from r²SCAN+rVV10's moments, and on a slab kept an open shell's total. The lowest state is given, and that search can miss a lower one. The values in HSE06-D3(BJ), rev-vdW-DF2 and RPBE are such single points on r²SCAN+rVV10's structures, and not those methods' own minima or saddles. RPBE has no dispersion term, so can put a state that dispersion binds, as it does a large adsorbed molecule, far too high. Short launches in RPBE start each run, seed its spins, and print the charges of r²SCAN+rVV10's orbitals, which they then hold still. Their energies and forces, of which VASP can warn, aren't used.", "search": "Paths were searched with the potential PET-MAD (PET-MAD-S 1.6, learned from r²SCAN without spin), with D3(BJ) added. From 3 choices of reacting atoms it relaxed 248 poses with the bonds half made, tried to climb from 36 of them to saddles, and drove the bonds from 20 other starts, and found 23 paths, repeats included. The choices were of these sorts: at the grafted Si, with the molecule's hydrogen going straight to the SiH₃; at the grafted Si, with the molecule's proton passed on by an OH bonded to one Si. A second learned potential made 142 further searches for saddles and relaxed 200 poses of the adsorbed gas. The path that is given began as the second potential's proposal. 7 of the lowest paths were then tried in DFT. The record gives one that runs downhill from the gas if there is one, and otherwise the lowest, preferring those without side reactions. Each saddle has a negative curvature in DFT, and was followed down on both sides. A lower path, or another reaction altogether, may exist. Any barrier between the gas and the path's start wasn't searched for in DFT.", "clusters": "A value “on a cluster” is the slab's in HSE06-D3(BJ), plus the named method's less HSE06-D3(BJ)'s on H9NOSi2, which is cut from each structure around the reacting atoms, with H on its 1 cut bonds. A gas is its own cluster. Those runs are PySCF's, all-electron and scalar-relativistic (X2C), with density fitting and no counterpoise correction. The functionals are in x2c-TZVPPall with added diffuse functions, and the VV10 and rVV10 terms are evaluated on densities that were converged without them. CCSD(T) is on restricted Hartree–Fock orbitals in x2c-TZVPPall, with a frozen core, and without the empty natural orbitals that MP2 and HSE06 hardly fill. MP2 adds those orbitals and the step to x2c-QZVPPall with diffuse functions, without extrapolating. Whatever the cluster leaves out, such as most of a molecule's binding by dispersion, stays the hybrid's. As a test of the cut, the change from r²SCAN+rVV10 to HSE06-D3(BJ) in the barrier differs by 0.03 eV between cluster and slab, or 2% of that value. In six other cases, ωB97M-V's values on a cluster lay a mean 0.07 eV (6%) from its values on the whole slab in our DFT code, mostly binding more, and 0.19 eV (25%) for one adsorption.", "zero_point_terms": "They are harmonic, from the vibrations of 12 atoms at and around the reacting bonds, with all the others held. Each is for r²SCAN+rVV10's own states, and needn't suit a method whose value is between others. DFT's are from central differences of 0.03 Å, which soften the turning of an X–H, so that a free H₂'s or HF's reads up to about 200i cm⁻¹. "}, "known_errors": ["This sort of step missed our check against measurements. Against 4 measured apparent activation energies, of silanes with silica's OH and of water with Al–CH₃, with zero-point terms added, r²SCAN+rVV10 was off by 0.27 eV on average (31% of their mean size), and too low in 2. On the same structures the error was 0.26 eV (30%) in HSE06-D3(BJ), 0.28 eV (33%) in rev-vdW-DF2, 0.48 eV (56%) in RPBE. Of 5 differences over 0.3 eV between those cases, r²SCAN+rVV10 had the right sign in 3, and was off by 0.45 eV (55%) on average. One reference was measured in supercritical CO₂, and one is our slope through two measured rates. No barrier of a metal precursor, or on a nitride, was checked. As a rough test of energies, one molecule's ligand exchanges in r²SCAN+rVV10 released this share of a whole cycle's measured heat, which includes the film's condensation: 72% for Al₂O₃. These checks, and any counts of repeated searches, are from calculations in our DFT code, another code. On our DFT code's structures for 81 cases, VASP's barriers and energies differed from that code's by a mean 0.016 eV in r²SCAN+rVV10 (1.4% of their mean size), by 0.009 eV or less in HSE06-D3(BJ) and RPBE (under 1%), and by 0.031 eV in rev-vdW-DF2 (3%). In the 38 quickest of 64 cases that were repeated whole, r²SCAN+rVV10's values differed by a median 0.013 eV (1%). But three of those searches ended with another path or site, and had values up to fourfold, or 1.5 eV, apart.", "In 97 random steps of this kind, searched with one potential, a second search with twice the tries found a path more than 0.1 eV lower, or one with no barrier, in 16, where barriers averaged 0.9 eV. Three slower ones hadn't ended, and neither search can find a mechanism that wasn't among its routes.", "In our DFT code, a finer k-mesh moved barriers and reaction energies by under 0.01 eV on average (under 1%), and by 0.17 eV at most.", "Energies are electronic ones, extrapolated to no smearing, with no zero-point, thermal or entropy terms and no spin–orbit coupling. They hold for this slab and coverage, and the slab's size wasn't varied for this case."], "doubts": ["Some of these results are doubtful; see the notes after them."], "reacting_bonds": {"site_and_mechanism": "at the grafted Si, with the molecule's hydrogen going straight to the SiH₃", "bonds_to_form": ["H120–Si115", "Si112–N119"], "bonds_to_break": ["N119–H120", "Si112–Si115"]}, "outcome": "One saddle was found on the path.", "values": [{"quantity": "barrier", "definition": "The energy of the saddle less that of the adsorbed complex. The path itself starts 0.61 eV above the latter, and no barrier between those two was calculated.", "eV": {"r²SCAN+rVV10": 1.64, "CCSD(T) on a cluster": 1.75, "HSE06-D3(BJ)": 1.58, "rev-vdW-DF2": 1.63, "RPBE": 1.71, "ωB97M-V on a cluster": 1.64}, "agreement": "The slab's 3 methods with dispersion span 0.06 eV, or 4% of r²SCAN+rVV10's value.", "zero_point_term_to_add_eV": {"r²SCAN+rVV10": -0.03}}, {"quantity": "saddle's energy from the gas", "definition": "The energy of the saddle less that of the reactants apart. It's negative where the saddle lies below the gas's level.", "eV": {"r²SCAN+rVV10": 0.85, "CCSD(T) on a cluster": 1.0, "HSE06-D3(BJ)": 0.82, "rev-vdW-DF2": 0.87, "RPBE": 1.3, "ωB97M-V on a cluster": 0.89}, "agreement": "The slab's 3 methods with dispersion agree on the sign, and span 0.05 eV, or 6% of r²SCAN+rVV10's value. RPBE, without dispersion, has the same sign as r²SCAN+rVV10.", "zero_point_term_to_add_eV": {"r²SCAN+rVV10": 0.07}}, {"quantity": "reverse barrier", "definition": "The energy of the saddle less that of the path's end.", "eV": {"r²SCAN+rVV10": 1.71, "CCSD(T) on a cluster": 1.93, "HSE06-D3(BJ)": 1.61, "rev-vdW-DF2": 1.62, "RPBE": 1.74, "ωB97M-V on a cluster": 1.85}, "agreement": "The slab's 3 methods with dispersion span 0.10 eV, or 6% of r²SCAN+rVV10's value.", "zero_point_term_to_add_eV": {"r²SCAN+rVV10": 0.07}}, {"quantity": "adsorption energy", "definition": "The energy of the adsorbed complex less that of the reactants apart. It's negative where the gas binds, before it reacts. Only places near the reacting sites were searched.", "eV": {"r²SCAN+rVV10": -0.79, "CCSD(T) on a cluster": -0.75, "HSE06-D3(BJ)": -0.76, "rev-vdW-DF2": -0.77, "RPBE": -0.41, "ωB97M-V on a cluster": -0.75}, "agreement": "The slab's 3 methods with dispersion agree on the sign, and span 0.03 eV, or 4% of r²SCAN+rVV10's value. RPBE, without dispersion, has the same sign as r²SCAN+rVV10.", "zero_point_term_to_add_eV": {"r²SCAN+rVV10": 0.09}}, {"quantity": "reaction energy", "definition": "The energy of the products apart less that of the reactants apart. It's negative where the step releases energy. The surface after was relaxed from this path's end, and may not be in its lowest form.", "eV": {"r²SCAN+rVV10": -0.61, "CCSD(T) on a cluster": -0.66, "HSE06-D3(BJ)": -0.49, "rev-vdW-DF2": -0.52, "RPBE": -0.63, "ωB97M-V on a cluster": -0.69}, "agreement": "The slab's 3 methods with dispersion agree on the sign, and span 0.12 eV, or 20% of r²SCAN+rVV10's value. RPBE, without dispersion, has the same sign as r²SCAN+rVV10.", "zero_point_term_to_add_eV": {"r²SCAN+rVV10": -0.04}}, {"quantity": "reaction energy to the lowest product found", "definition": "The same equation's energy, to the lowest product of a separate search over sites and conformers, which a learned potential proposed and DFT relaxed. No path to that product was calculated. This case's series take this value. Its route or site, before it relaxed: at the grafted Si, with the molecule's hydrogen going straight to the SiH₃. In it Si112 is bonded to H114, H113, O105 and N119; N119 is bonded to H121, H122 and Si112.", "eV": {"r²SCAN+rVV10": -1.01, "HSE06-D3(BJ)": -0.85, "rev-vdW-DF2": -0.92, "RPBE": -0.88}, "agreement": "The slab's 3 methods with dispersion agree on the sign, and span 0.16 eV, or 16% of r²SCAN+rVV10's value. RPBE, without dispersion, has the same sign as r²SCAN+rVV10."}, {"quantity": "reaction energy before anything leaves", "definition": "The energy of the path's end less that of the reactants apart.", "eV": {"r²SCAN+rVV10": -0.86, "CCSD(T) on a cluster": -0.93, "HSE06-D3(BJ)": -0.78, "rev-vdW-DF2": -0.75, "RPBE": -0.44, "ωB97M-V on a cluster": -0.96}, "agreement": "The slab's 3 methods with dispersion agree on the sign, and span 0.11 eV, or 13% of r²SCAN+rVV10's value. RPBE, without dispersion, has the same sign as r²SCAN+rVV10.", "zero_point_term_to_add_eV": {"r²SCAN+rVV10": 0.0}}, {"quantity": "desorption energy of what leaves", "definition": "The energy of the products apart less that of the path's end. It includes the surface's relaxation afterwards, and no barrier to it was searched for.", "eV": {"r²SCAN+rVV10": 0.25, "CCSD(T) on a cluster": 0.27, "HSE06-D3(BJ)": 0.3, "rev-vdW-DF2": 0.24, "RPBE": -0.19, "ωB97M-V on a cluster": 0.28}, "agreement": "The slab's 3 methods with dispersion agree on the sign, and span 0.06 eV, or 24% of r²SCAN+rVV10's value. RPBE, without dispersion, has the opposite sign to r²SCAN+rVV10.", "zero_point_term_to_add_eV": {"r²SCAN+rVV10": -0.04}}], "rate_constants": {"about": "log₁₀ of rates in s⁻¹ over one saddle at one site, by harmonic transition-state theory. Each takes its method's energies, and r²SCAN+rVV10's quantum vibrations of the atoms that the zero-point terms cover, with those under 50 cm⁻¹ raised to that. The spread is that of the methods with dispersion. It isn't the whole error, since tunnelling, other paths, anharmonic motion and the other atoms' entropy are left out. None is given where a barrier is too low for the theory, or from a molecule that the method binds by under 3kT. They haven't been checked against measurements, and aren't rates of growth or etching.", "tables": [{"of": "From the gas over the saddle. It's for a free site and an ideal gas at 1 Torr, and holds while adsorbed molecules mostly desorb again. None is given where they would mostly fill the site.", "rates": [{"celsius": 100, "log10_per_second": {"r²SCAN+rVV10": -10.3, "CCSD(T) on a cluster": -12.3, "HSE06-D3(BJ)": -10.0, "rev-vdW-DF2": -10.6, "RPBE": -16.4, "ωB97M-V on a cluster": -10.8}, "spread_in_decades": 2.3}, {"celsius": 200, "log10_per_second": {"r²SCAN+rVV10": -7.7, "CCSD(T) on a cluster": -9.3, "HSE06-D3(BJ)": -7.5, "rev-vdW-DF2": -7.9, "RPBE": -12.6, "ωB97M-V on a cluster": -8.2}, "spread_in_decades": 1.8}, {"celsius": 300, "log10_per_second": {"r²SCAN+rVV10": -6.1, "CCSD(T) on a cluster": -7.4, "HSE06-D3(BJ)": -5.8, "rev-vdW-DF2": -6.2, "RPBE": -10.0, "ωB97M-V on a cluster": -6.4}, "spread_in_decades": 1.6}, {"celsius": 400, "log10_per_second": {"r²SCAN+rVV10": -4.9, "CCSD(T) on a cluster": -6.0, "HSE06-D3(BJ)": -4.7, "rev-vdW-DF2": -5.0, "RPBE": -8.3, "ωB97M-V on a cluster": -5.1}, "spread_in_decades": 1.3}]}, {"of": "From the adsorbed complex over the saddle. The molecule can desorb instead, so this doesn't rank gases by how readily they react.", "rates": [{"celsius": 100, "log10_per_second": {"r²SCAN+rVV10": -9.8, "CCSD(T) on a cluster": -11.4, "HSE06-D3(BJ)": -9.2, "rev-vdW-DF2": -9.8, "RPBE": -10.8, "ωB97M-V on a cluster": -9.9}, "spread_in_decades": 2.2}, {"celsius": 200, "log10_per_second": {"r²SCAN+rVV10": -5.3, "CCSD(T) on a cluster": -6.5, "HSE06-D3(BJ)": -4.7, "rev-vdW-DF2": -5.3, "RPBE": -6.1, "ωB97M-V on a cluster": -5.3}, "spread_in_decades": 1.8}, {"celsius": 300, "log10_per_second": {"r²SCAN+rVV10": -2.3, "CCSD(T) on a cluster": -3.4, "HSE06-D3(BJ)": -1.9, "rev-vdW-DF2": -2.3, "RPBE": -3.0, "ωB97M-V on a cluster": -2.4}, "spread_in_decades": 1.5}, {"celsius": 400, "log10_per_second": {"r²SCAN+rVV10": -0.2, "CCSD(T) on a cluster": -1.1, "HSE06-D3(BJ)": 0.1, "rev-vdW-DF2": -0.2, "RPBE": -0.8, "ωB97M-V on a cluster": -0.3}, "spread_in_decades": 1.2}]}, {"of": "Backwards from the path's end over the saddle. The molecule can desorb instead, so this doesn't rank gases by how readily they react.", "rates": [{"celsius": 100, "log10_per_second": {"r²SCAN+rVV10": -12.7, "CCSD(T) on a cluster": -15.6, "HSE06-D3(BJ)": -11.3, "rev-vdW-DF2": -11.5, "RPBE": null, "ωB97M-V on a cluster": -14.6}, "spread_in_decades": 4.3}, {"celsius": 200, "log10_per_second": {"r²SCAN+rVV10": -7.7, "CCSD(T) on a cluster": -10.0, "HSE06-D3(BJ)": -6.6, "rev-vdW-DF2": -6.7, "RPBE": null, "ωB97M-V on a cluster": -9.2}, "spread_in_decades": 3.4}, {"celsius": 300, "log10_per_second": {"r²SCAN+rVV10": -4.4, "CCSD(T) on a cluster": -6.3, "HSE06-D3(BJ)": -3.5, "rev-vdW-DF2": -3.7, "RPBE": null, "ωB97M-V on a cluster": -5.7}, "spread_in_decades": 2.8}, {"celsius": 400, "log10_per_second": {"r²SCAN+rVV10": -2.1, "CCSD(T) on a cluster": -3.8, "HSE06-D3(BJ)": -1.4, "rev-vdW-DF2": -1.5, "RPBE": null, "ωB97M-V on a cluster": -3.2}, "spread_in_decades": 2.4}]}]}, "notes": ["HSE06-D3(BJ)'s exact exchange is on VASP's coarser grid (PRECFOCK = Fast). "], "states": {"about": "All of these are r²SCAN+rVV10's, unless a key names another method. An atom's number is its place in the cell, and a bonded neighbour is any atom within about 1.3 times the sum of the covalent radii, which at a saddle can be a mere contact. Energies count from the surface before the step, with any arriving gas far away. An imaginary wavenumber is from DFT's curvature along a direction that the optimiser's model gave, so its size is roughly a lower limit. Stiff vibrations are the harmonic ones above 1300 cm⁻¹, of the atoms around the reacting bonds alone. A slab's gap and edges are those of the whole thin slab at its k-points, surface states and underside included, so they aren't the material's own. Where a molecule has no bound empty level, its LUMO is a state of its box. The dipole is the whole cell's, and is positive where its positive end is on top. Bader's charges are from VASP's smooth valence density, in basins that critic2 found, and in tests lay up to 0.23 e from those of our DFT code (about 6% of Si's, and 10% of H's). ", "in_order": [{"state": "the surface before the step", "is": "a minimum", "lengths_Å": {"Si112–Si115": 2.34}, "stiff_vibrations_per_cm": [2196, 2203, 2211, 2220, 2238], "bonded_neighbours_Å": {"Si112": "H114 1.48, H113 1.49, O105 1.65, Si115 2.34", "Si115": "H118 1.48, H116 1.48, H117 1.49, Si112 2.34"}, "bader_charges_e": {"Si112": 2.01, "Si115": 2.01}, "gap_eV": {"r²SCAN+rVV10": 5.69, "HSE06-D3(BJ)": 6.35}, "band_edges_from_the_vacuum_eV": {"r²SCAN+rVV10": {"highest_filled": -7.14, "lowest_empty": -1.45}, "HSE06-D3(BJ)": {"highest_filled": -7.66, "lowest_empty": -1.31}}, "dipole_e_Å": 0.04}, {"state": "the arriving gas", "is": "a molecule of NH₃", "lengths_Å": {"N119–H120": 1.01}, "stiff_vibrations_per_cm": [1663, 1665, 3449, 3570, 3574], "bonded_neighbours_Å": {"N119": "H121 1.01, H120 1.01, H122 1.01", "H120": "N119 1.01"}, "bader_charges_e": {"N119": -1.23, "H120": 0.41}, "homo_lumo_gap_eV": {"r²SCAN+rVV10": 6.21, "HSE06-D3(BJ)": 6.75}}, {"state": "the adsorbed complex", "is": "a minimum off the path, the lowest that was found with the gas whole, which may lie at another site", "energy_eV": -0.79, "lengths_Å": {"N119–H120": 1.01, "N119–H102": 1.65, "H122–O97": 2.26}, "bonded_neighbours_Å": {"O97": "H101 0.97, Si73 1.63", "H102": "O98 1.02", "N119": "H120 1.01, H121 1.02, H122 1.02", "H120": "N119 1.01", "H122": "N119 1.02"}, "bader_charges_e": {"O97": -1.49, "H102": 0.66, "N119": -1.28, "H120": 0.43, "H122": 0.47, "sum over the atoms from the gas": 0.08}, "gap_eV": {"r²SCAN+rVV10": 5.84, "HSE06-D3(BJ)": 6.52}, "dipole_e_Å": 0.26}, {"state": "the path's start", "is": "a minimum", "energy_eV": -0.18, "lengths_Å": {"H120–Si115": 3.2, "Si112–N119": 2.8, "N119–H120": 1.01, "Si112–Si115": 2.34}}, {"state": "the saddle", "is": "a saddle", "energy_eV": 0.85, "lengths_Å": {"H120–Si115": 2.55, "Si112–N119": 1.85, "N119–H120": 1.04, "Si112–Si115": 3.16}, "angles_deg": {"N119–H120–Si115": 126, "Si112–Si115–H120": 47, "H120–N119–Si112": 105, "Si115–Si112–N119": 76}, "bonded_neighbours_Å": {"Si112": "H114 1.47, H113 1.49, O105 1.62, N119 1.85", "Si115": "H118 1.51, H117 1.51, H116 1.53", "N119": "H122 1.02, H121 1.03, H120 1.04, Si112 1.85", "H120": "N119 1.04"}, "bader_charges_e": {"Si112": 2.81, "Si115": 1.39, "N119": -1.55, "H120": 0.53}, "gap_eV": {"r²SCAN+rVV10": 3.09, "HSE06-D3(BJ)": 3.55}, "dipole_e_Å": 0.07}, {"state": "the path's end", "is": "a minimum", "energy_eV": -0.86, "lengths_Å": {"H120–Si115": 1.48, "Si112–N119": 1.69, "N119–H120": 3.5, "Si112–Si115": 4.32}, "bonded_neighbours_Å": {"Si112": "H114 1.48, H113 1.48, O105 1.65, N119 1.69", "Si115": "H120 1.48, H118 1.48, H117 1.48, H116 1.49", "N119": "H122 1.01, H121 1.01, Si112 1.69", "H120": "Si115 1.48"}, "bader_charges_e": {"Si112": 2.91, "Si115": 2.55, "N119": -1.7, "H120": -0.62}, "gap_eV": {"r²SCAN+rVV10": 5.06, "HSE06-D3(BJ)": 5.91}, "dipole_e_Å": 0.14}, {"state": "the surface after the step", "is": "a minimum", "lengths_Å": {"Si112–N119": 1.69}, "stiff_vibrations_per_cm": [1568, 2194, 2243, 3518, 3630], "bonded_neighbours_Å": {"Si112": "H114 1.48, H113 1.48, O105 1.64, N119 1.69", "N119": "H122 1.01, H121 1.01, Si112 1.69"}, "bader_charges_e": {"Si112": 2.91, "N119": -1.67}, "gap_eV": {"r²SCAN+rVV10": 4.99, "HSE06-D3(BJ)": 5.78}, "band_edges_from_the_vacuum_eV": {"r²SCAN+rVV10": {"highest_filled": -6.45, "lowest_empty": -1.46}, "HSE06-D3(BJ)": {"highest_filled": -7.19, "lowest_empty": -1.42}}, "dipole_e_Å": 0.13}, {"state": "the leaving gas", "is": "a molecule of SiH₄", "lengths_Å": {"H120–Si115": 1.48}, "stiff_vibrations_per_cm": [2232, 2242, 2243, 2244], "bonded_neighbours_Å": {"Si115": "H120 1.48, H117 1.48, H116 1.48, H118 1.48", "H120": "Si115 1.48"}, "bader_charges_e": {"Si115": 2.58, "H120": -0.65}, "homo_lumo_gap_eV": {"r²SCAN+rVV10": 8.77, "HSE06-D3(BJ)": 9.02}}]}, "structures": {"about": "Positions in Å of the reacting groups and the atoms that hold them, with the vacuum along +z. The slab is periodic in its plane, so two bonded atoms may be printed a cell apart. The minima and saddles are r²SCAN+rVV10's.", "the path's start": "O105 4.92 11.78 14.33; Si112 4.17 12.61 15.57; H113 2.74 12.62 15.19; H114 4.37 11.81 16.80; Si115 4.98 14.79 15.82; H116 4.00 15.80 15.36; H117 5.32 15.07 17.24; H118 6.24 15.05 15.05; N119 2.47 14.11 17.21; H120 2.60 14.78 17.96; H121 1.95 14.57 16.47; H122 1.89 13.36 17.57", "the saddle": "O105 4.93 11.66 14.26; Si112 4.35 11.95 15.74; H113 3.66 10.68 16.12; H114 5.27 12.25 16.85; Si115 5.44 14.91 15.66; H116 5.12 16.30 15.12; H117 5.59 15.29 17.12; H118 6.90 14.84 15.27; N119 2.82 12.98 15.59; H120 3.15 13.90 15.25; H121 2.15 12.55 14.93; H122 2.34 13.13 16.47", "the path's end": "O105 4.95 11.59 14.24; Si112 4.03 11.49 15.61; H113 3.20 10.28 15.44; H114 4.95 11.31 16.75; Si115 6.89 14.72 15.85; H116 5.77 15.33 15.09; H117 7.12 15.54 17.06; H118 8.11 14.73 15.02; N119 3.07 12.85 15.93; H120 6.53 13.34 16.23; H121 2.40 13.22 15.26; H122 3.40 13.57 16.55"}, "notes_on_the_results": {"doubts": ["The path's start lies 0.61 eV above the adsorbed complex. No path up to it was converged, so a higher saddle may lie there. Or a much easier way may start from that complex."]}, "run_times": ["search for the lowest product with the learned potential PET-MAD and D3(BJ), 2 runs (122 to 123 atoms): 602 to 631 s each on 16 vCPUs (AMD EPYC).", "first guesses at the step's saddles with the learned potential PET-MAD and D3(BJ), 2 runs (122 to 123 atoms): 510 to 587 s each on 16 vCPUs (AMD EPYC).", "relaxations with a learned potential, and not DFT, 3 runs (117 to 122 atoms): 36 to 48 s each on one shared H100.", "checks of the proposed structures with the learned potential PET-MAD and D3(BJ), 3 runs (122 to 123 atoms): 60 to 285 s each on 8 vCPUs (AMD EPYC).", "search for the step's paths with the learned potential PET-MAD and D3(BJ) (122 atoms): 10,431 s on 16 vCPUs (AMD EPYC).", "searches for saddles and their ends with a learned potential, and not DFT, 3 runs (122 atoms): 28 to 559 s each on one shared H100.", "single points of a molecule or a capped cluster in HSE06-D3(BJ), ωB97M-V, r²SCAN+rVV10, in a triple-zeta basis, in PySCF, 7 runs (4 to 13 atoms): 7 to 58 s each on 8 vCPUs (Intel Xeon).", "CCSD(T) of a molecule or a capped cluster in a triple-zeta basis, with MP2 in a quadruple-zeta one, in PySCF, 7 runs (4 to 13 atoms): 7 to 53 s each on 8 vCPUs (Intel Xeon)."]}